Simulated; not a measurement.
{"formula": "BaNiO3", "space_group": "P6_3/mmc", "property": "point defect", "of": {"defect": "N on O's site"}, "method": {"name": "r²SCAN supercell at one k-point, searched from several starting structures in PBEsol, corrected for its size, and set against HSE06's band edges", "program": "VASP 6.6.1, with our DFT code for the band edges and the permittivity, and pydefect 0.10.1 for the correction", "known_error": "Twenty-four acceptors' levels were 0.26 eV from measured ones on average, and mostly too deep; formation energies were 0.5 eV off for Schottky and Frenkel pairs, nearly all in halides, and a like calculation of neutral oxygen vacancies was 0.8 eV off."}, "notes": ["Charges from +1 to −1 were calculated, in a supercell of 60 atoms whose images lie 9.6 Å apart. There, at one mean-value k-point, away from Γ, VASP relaxed seven defect structures with PBEsol, and then, with r²SCAN, the best at each charge that the defect held. A relaxation stops, often at its first step in the second functional, once it is predicted to gain under 4 meV more in the first or 8 meV in the second, and that gain is counted. One that runs out of steps may have up to 50 meV left. The size correction (after Kumagai and Oba) uses a static permittivity of 12 to 103 by axis.", "N₂ and O₂ are taken as no richer than at 1000 K and 1 bar, and all else is at 0 K.", "The remaining notes are on the crystal's structure and ground state.", "The gap in r²SCAN is typically 20 to 30% too narrow, by our tests."], "caution": "Some of these results are doubtful; see the notes after them.", "values": {"host_band_gap_eV": 3.25, "stable_charges": [1, 0, -1], "transition_levels": [{"charges": "+1/0", "above_valence_band_eV": 1.23, "below_conduction_band_eV": 2.02}, {"charges": "0/-1", "above_valence_band_eV": 2.55, "below_conduction_band_eV": 0.7}], "formation_energy_with_fermi_level_at_valence_band_top_eV": {"+1": 2.09, "0": 3.31, "-1": 5.87}, "formation_energy_with_fermi_level_in_mid_gap_eV": 3.31, "growth_for_these_energies": {"favours_the_defect": "most", "chemical_potentials_from_elements_at_0_K_eV": {"N": -1.03, "O": -1.54}, "in_equilibrium_with": ["N₂ gas at 1000 K and 1 bar", "solid BaNiO₂ from the Materials Project"]}, "unpaired_electrons": {"+1": 0, "0": 1, "-1": 0}, "capture_of_a_carrier": {"charge_before": -1, "captures": "hole", "zero_phonon_line_eV": 2.55, "relaxation_energy_eV": 0.55, "mean_phonon_energy_meV": 46, "huang_rhys_factor": 11.9, "classical_barrier_to_nonradiative_capture_eV": 1.83, "emission_peak_if_radiative_eV": 2.0, "emission_width_at_300_K_eV": 0.44}}, "structure": {"cell": {"a": 5.65, "c": 4.779}, "sites": [["Ba", "2c", "1/3", "2/3", 0.25], ["Ni", "2a", 0, 0, 0], ["O", "6h", 0.8533, 0.7066, 0.25]], "relaxed_in": "r²SCAN", "starting_structure": "a measured one from the Crystallography Open Database"}, "ground_state": {"method": "r²SCAN", "program": "our DFT code", "energy_above_hull_meV_per_atom": 0, "magnetic_order": "none"}, "notes_on_the_results": {"notes": ["Aligned by the mean electrostatic potential, HSE06's valence-band top lies 1.19 eV below r²SCAN's, and its conduction-band bottom 0.45 eV above r²SCAN's, whose gap is 1.61 eV with the supercell's settings. Unless it is said below, a deep level stays put while those edges move, so its depth changes by that edge's shift.", "At a charge of −1, it has 2 Ni at 1.86 Å, where O had 2 Ni at 1.87 Å. At a charge of 0, with one unpaired electron and 79% of the atoms' spin on one N, it has 2 Ni at 1.83 Å, where O had 2 Ni at 1.87 Å. At a charge of +1, it has 1 O at 1.41 Å and 2 Ni at 1.83 Å, where O had 2 Ni at 1.87 Å, and lies 0.7 Å off the site.", "At a charge of −1 the defect can capture a hole from the valence-band top, which frees 2.55 eV. The atoms then move, by 2.6 amu^½ Å in mass-weighted distance, and give 0.55 eV to phonons, so the emission peaks at 2.00 eV. Of that relaxation, 0.33 eV is the correction for the cell's size, mostly for the ions' polarisation beyond it. The motion and its forces are only those within the cell. By the forces that set off that motion, the phonons' mean energy is 46 meV, and so the Huang–Rhys factor is 12. That makes the band 0.37 eV wide at half its height in the cold, and 0.44 eV at 300 K. The two states' parabolas cross 1.8 eV up, which is the classical barrier to capture without light. Any error in HSE06's gap passes into these energies. Stiff modes rule the phonons' mean energy, so the Huang–Rhys factor is a lower bound. In our tests in GaN, this method's emission peaks were 0.15 to 0.9 eV too low.", "Not every starting structure settled in the search for a distortion that traps a hole at a charge of −1, so a lower state at a charge of 0 may have been missed.", "By this method, the last electron at a charge of −1 is bound hardly more deeply, if at all, than one that traps itself in the perfect crystal, which gains 0.64 eV with its self-interaction avoided. So it may belong or pass to the host, and that charge may not be stable. Only the nearest neighbours are listed, so longer bonds may be left out. The host's Ni may turn high-spin beside a defect, which wasn't sought, so lower states may have been missed. In such a compound of Ni, HSE06's gap may be too wide as well as too narrow, and the levels' depths err with it. The edges' error also passes into the formation energies of charged states, and of those with a shallow or localised carrier."]}, "run_times": {"this_property": ["Our DFT code, r²SCAN single point (10 atoms, 80 k-points): 6 s on 4 vCPUs (AMD EPYC).", "Our DFT code, HSE06 single point with band energies (10 atoms, 80 k-points, bands at 2 k-points): 32 s on 16 vCPUs (AMD EPYC).", "Our DFT code, r²SCAN single point with band energies (10 atoms, 150 k-points, bands at 4 k-points): 6 s on 4 vCPUs (AMD EPYC).", "Our DFT code, r²SCAN DFPT Γ-point phonons, permittivity and Born charges with their ground state (10 atoms, 150 k-points, further k-points of its own for the field's response): 18 s on 16 vCPUs (AMD EPYC).", "Our DFT code, r²SCAN DFPT Γ-point phonons with their ground state (10 atoms, 576 k-points): 37 s on 16 vCPUs (AMD EPYC).", "pydefect, finite-size charge corrections, 13 runs: 2 to 4 s each on 4 vCPUs (AMD EPYC), summing to 40 s.", "Its runs, timed or not, include those on the perfect crystal, and any on an element, but not those behind its hull of competing phases."]}}